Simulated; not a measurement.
{"formula": "TaRhSi", "space_group": "P2_1/m", "property": "relaxed structure and formation energy", "method": {"name": "r²SCAN", "program": "dft", "known_error": "On alloys and other crystals with few anions or none in our tests, it missed measured formation enthalpies by 0.05 eV per atom and volumes by 1.5% on average. Its competing phases and elements may have used any of our builds. Put on one zero, their energies agreed within 0.13 meV per atom in nine of ten, but about one magnetic run in fifty ended in another state."}, "notes": ["A learned potential took the relaxation's first steps, and DFT finished it. No distortion of lower symmetry was looked for, except any that an order of spins or orbitals brings, so the crystal may be unstable against one.", "The values with spin–orbit coupling rest on a further run, with no atom moved. All the others leave it out.", "The hull is built from a list of measured and predicted phases of these elements, in the same method. Most of those were relaxed by a learned potential and then loosely by DFT, which in a few left the potential's cell as it was.", "In our tests the cohesive energies of 22 transition metals missed by 0.4 eV per atom on average, and a compound carries its elements' errors in proportion.", "The states at the Fermi level are averaged over about 0.1 eV.", "A label such as Ta1 counts that element's sites, in the structure's order.", "The formation energy is relative to bcc Ta, fcc Rh and diamond Si."], "structure": {"cell": {"a": 6.388, "b": 3.75, "c": 10.929, "beta": 90.41}, "sites": [["Ta", "2e", 0.0184, 0.25, 0.2086], ["Ta", "2e", 0.5292, 0.25, 0.1162], ["Ta", "2e", 0.6493, 0.25, 0.4239], ["Rh", "2e", 0.0135, 0.25, 0.5928], ["Rh", "2e", 0.1455, 0.25, 0.9584], ["Rh", "2e", 0.6343, 0.25, 0.7065], ["Si", "2e", 0.2357, 0.25, 0.4161], ["Si", "2e", 0.2723, 0.25, 0.75], ["Si", "2e", 0.7622, 0.25, 0.9149]], "relaxed_in": "r²SCAN", "before_relaxation": {"source": "a calculated one from the Alexandria database", "space_group": "P2_1/m", "cell": {"a": 6.432, "b": 3.775, "c": 10.999, "beta": 90.44}, "sites": [["Ta", "2e", 0.0189, 0.25, 0.2091], ["Ta", "2e", 0.5303, 0.25, 0.1162], ["Ta", "2e", 0.6504, 0.25, 0.4233], ["Rh", "2e", 0.0138, 0.25, 0.5925], ["Rh", "2e", 0.1469, 0.25, 0.9594], ["Rh", "2e", 0.6332, 0.25, 0.706], ["Si", "2e", 0.2375, 0.25, 0.416], ["Si", "2e", 0.2713, 0.25, 0.7505], ["Si", "2e", 0.7616, 0.25, 0.9143]]}}, "values": {"formation_energy_eV_per_atom": -0.852, "energy_above_hull_meV_per_atom": 38, "cohesive_energy_eV_per_atom": 6.87, "band_gap_eV": 0.0, "states_at_fermi_level_per_eV_per_atom": 0.31, "unenhanced_sommerfeld_coefficient_mJ_per_K2_per_mol_of_atoms": 0.74, "density_g_per_cm3": 11.87, "volume_Å3_per_atom": 14.54, "magnetic_order": "none", "formation_energy_with_spin_orbit_eV_per_atom": -0.851, "band_gap_with_spin_orbit_eV": 0.0, "states_at_fermi_level_with_spin_orbit_per_eV_per_atom": 0.31, "dimensions_of_bonding": 3, "is_polar": false, "nearest_neighbours_Å": {"Rh–Si": 2.36, "Ta–Si": 2.64}, "neighbours": {"Ta1": "5 Si (1 at 2.65, 2 at 2.68 and 2 at 2.71 Å), 7 Rh at 2.81 to 3.04 Å and 3 Ta (1 at 3.28, 1 at 3.34 and 1 at 3.42 Å)", "Ta2": "5 Si (3 at 2.66 and 2 at 2.69 Å), 5 Rh (2 at 2.90, 2 at 2.92 and 1 at 2.99 Å) and 5 Ta at 3.18 to 3.45 Å", "Ta3": "5 Si (1 at 2.64, 2 at 2.66 and 2 at 2.72 Å), 6 Rh at 2.86 to 3.09 Å and 4 Ta (2 at 3.16, 1 at 3.34 and 1 at 3.45 Å)", "Rh1": "4 Si (1 at 2.38, 1 at 2.41 and 2 at 2.46 Å), 3 Rh (1 at 2.73 and 2 at 2.77 Å) and 5 Ta (2 at 2.86, 2 at 2.88 and 1 at 2.96 Å) [distorted cuboctahedron]", "Rh2": "4 Si (2 at 2.40, 1 at 2.42 and 1 at 2.49 Å), 2 Rh at 2.80 Å and 6 Ta at 2.81 to 2.99 Å [distorted cuboctahedron]", "Rh3": "4 Si (1 at 2.36, 1 at 2.41 and 2 at 2.45 Å), 1 Rh at 2.73 Å and 7 Ta at 2.90 to 3.09 Å", "Si1": "5 Rh (1 at 2.41, 2 at 2.45 and 2 at 2.46 Å) and 4 Ta (1 at 2.64, 1 at 2.65 and 2 at 2.66 Å)", "Si2": "3 Rh (1 at 2.36, 1 at 2.38 and 1 at 2.42 Å) and 6 Ta (2 at 2.68, 2 at 2.69 and 2 at 2.72 Å)", "Si3": "4 Rh (2 at 2.40, 1 at 2.41 and 1 at 2.49 Å) and 5 Ta (3 at 2.66 and 2 at 2.71 Å)"}, "shortest_distances_of_other_pairs_Å": {"Si–Si": 3.6}, "lowest_mixture_of_other_formulas": [{"formula": "Ta5Si3", "space_group": "I4/mcm", "share_of_atoms": 0.46, "formation_energy_eV_per_atom": -0.669, "structure_is_from": "the Materials Project"}, {"formula": "Rh3Si2", "space_group": "P-3m1", "share_of_atoms": 0.402, "formation_energy_eV_per_atom": -0.858, "structure_is_from": "the Materials Project"}, {"formula": "TaRh2", "space_group": "I4_1/amd", "share_of_atoms": 0.138, "formation_energy_eV_per_atom": -0.633, "structure_is_from": "our own calculations"}], "energy_above_that_mixture_meV_per_atom": -112}, "measured": ["Measured on TaSiRh (Pnma): volume 14.51 Å³/atom (diffraction)."], "notes_on_the_results": {"notes": ["The crystal lies 38 meV per atom above another structure of this formula, a measured one (COD 1522285) in space group Pnma. That structure has a formation energy of −0.890 eV per atom and 14.5 Å³ per atom, and is listed with 12 atoms in its primitive cell. On its own mesh of k-points, that structure's gap is zero in r²SCAN.", "No lower state came from starting with parallel spins."]}, "run_times": {"relaxation_and_ground_state": ["The learned potential PET-MAD, first guess at the structure, which DFT may not use (18 atoms): 8 s on 4 vCPUs (AMD EPYC).", "r²SCAN single point, 2 runs (18 atoms): 20 s (120 k-points, light settings) and 26 s (36 k-points, spin-polarised) on 4 vCPUs (Intel Xeon).", "r²SCAN single point, 3 runs (18 atoms): from 18 s to 22 s (both of those: 120 k-points, spin-polarised, light settings) on 16 vCPUs, summing to 61 s.", "r²SCAN relaxation (18 atoms, 150 k-points, 6 steps): 37 s on 16 vCPUs (Intel Xeon).", "r²SCAN single point with band energies (18 atoms, 180 k-points, bands at 244 k-points): 15 s on 16 vCPUs (AMD EPYC).", "r²SCAN single point with density of states (18 atoms, 72 k-points, 576-point k-mesh for the density of states): 21 s on 16 vCPUs (AMD EPYC).", "r²SCAN+SOC single point with density of states (18 atoms, 72 k-points, 576-point k-mesh for the density of states): 65 s on 16 vCPUs (Intel Xeon).", "Together these used 57 vCPU-minutes."]}}